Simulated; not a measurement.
{"formula": "CaPt6Ga4", "space_group": "P-6m2", "property": "optical response and colour of a metal", "method": {"name": "r²SCAN", "program": "dft", "known_error": "In our tests on 21 metals, its reflectance near 633 nm missed the measured one by 4 percentage points in the median, but by 19 to 28 in copper, TiN and AuAl₂, and in an earlier test by 38 in VN."}, "notes": ["The spectrum is that of independent particles, without local fields or spin–orbit coupling. The free electrons' damping isn't calculated, but taken as 0.1 eV. The transitions between bands are smeared by 0.1 eV, and their lifetimes, which would smooth peaks and dips, are left out.", "A reflectance is a flat surface's at normal incidence, and the colour is that of its mirror reflection in daylight. They and ε are means over polarisations. The film is free-standing and has that mean ε, and the sunlight is AM1.5G. The sphere is far smaller than the wavelength, and a value for a range is a mean over photon energy.", "The lowest plasmon is taken as the first energy at which ε₁ rises through zero with an ε₂ under 2, or under 5 if that zero is sharp. The strongest peak of energy loss can lie far higher. Over 8 eV ε₁ often grazes zero, so the plasmon can be many eV wide, and another zero could have counted. Its energy hasn't been tested against measurement."], "values": {"unscreened_plasma_energy_of_free_electrons_eV": 3.79, "least_unscreened_plasma_energy_over_polarisations_eV": 3.21, "polarisation_of_plasmon_and_onset": "across c", "lowest_plasmon_eV": 14.97, "interband_onset_eV": null, "reflectance_percent": {"450 nm": 54, "550 nm": 53, "633 nm": 56, "650 nm": 57}, "permittivity_at_633_nm": {"ε1": -1.9, "ε2": 20}, "interband_ε2": {"0.5 eV": 88, "0.75 eV": 55, "1 eV": 32, "1.25 eV": 23, "1.5 eV": 25, "2 eV": 19, "3 eV": 13, "5 eV": 6.8}, "plasmonic_quality_−ε1/ε2_at_633_nm": 0.1, "colour_CIELAB": {"L*": 78, "a*": 2, "b*": 0, "C*": 2}, "sunlight_absorbed_by_an_opaque_piece_percent": 41, "daylight_through_a_10_nm_film_percent": 24, "width_of_hyperbolic_range_eV": 0.0, "absorption_of_a_small_sphere_in_water_um2_per_um3": {"400 to 700 nm": 16, "700 to 1350 nm": 5.4}, "mean_interband_ε2_from_800_to_2500_nm": 40}, "structure": {"cell": {"a": 7.31, "c": 3.901}, "sites": [["Ca", "1a", 0, 0, 0], ["Pt", "3j", 0.5329, 0.4671, 0], ["Pt", "3k", 0.1975, 0.8025, 0.5], ["Ga", "1c", "1/3", "2/3", 0], ["Ga", "3k", 0.8033, 0.1967, 0.5]], "relaxed_in": "r²SCAN", "starting_structure": "a calculated one from the Alexandria database"}, "ground_state": {"method": "r²SCAN", "program": "dft", "energy_above_hull_meV_per_atom": 0, "magnetic_order": "none"}, "notes_on_the_results": {"notes": ["The free electrons' plasma energy is 3.79 eV (4.1 across c and 3.2 along c). The plasmon is given for light polarised across c, where the crystal conducts best. That polarisation's ε₁ first rises through zero at 3.95 eV, but with an ε₂ of 7.6 that is too damped to count as a plasmon. The lowest zero that is sharp, or has little loss, is the plasmon at 14.97 eV.", "Up to 8 eV, the mean ε₂ of the transitions between bands has a local peak of 103 at 0.4 eV. For light polarised across c, the ε₂ of the transitions between bands is already over 1 at 0.3 eV, the lowest energy that is looked at, so no onset is given. A clear window, in which it stays under 1 just above the plasmon, is looked for only where the plasmon lies under 5 eV.", "At 633 nm, by axis, ε is −4.2 + 18i across c and 2.6 + 24i along c. Depending on the polarisation, it reflects 57% across c and 55% along c, a contrast of 2 points.", "The absorption of a small sphere of it in water has no strong, clear peak between 0.5 and 5 eV, but rises to 61 μm² per μm³ by 5 eV. The sphere's plasmon needs ε₁ near −3.5 and a small ε₂.", "From 1.13 eV to 2.33 eV, ε₁ is negative for one polarisation and positive for another, and that is the widest of several such stretches. But to count as hyperbolic it has to be larger in size than ε₂ in both, and no such range is 0.05 eV wide. Within that stretch it comes nearest at 1.84 eV, where ε is −5.2 + 21i across c and 6.1 + 24i along c."]}, "run_times": {"this_property": ["r²SCAN single point with independent-particle optics (11 atoms, 396 k-points, 178 bands, k·p interpolation between the k-points): 2.2 min on 4 vCPUs (AMD EPYC)."]}}